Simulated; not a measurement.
{"formula": "K3Pb2PaO6", "space_group": "P-3m1", "property": "spin–orbit splittings at the band edges", "method": {"name": "r²SCAN with spin–orbit coupling", "program": "dft", "known_error": "In our tests on 11 semiconductors with no atom heavier than tellurium, r²SCAN's split-off energies were typically 5% under the measured ones (in Carrier and Wei, arXiv:cond-mat/0403409), while its gaps are usually too narrow, and its spin splittings have had only one test against measurement (Sakano et al., arXiv:1205.3005)."}, "notes": ["The bands, and so the gap, were made self-consistent with spin–orbit coupling, with no atom moved.", "The crystal has an inversion, which with time reversal keeps every level twofold, so no band's spins are split.", "Coordinates of k are in the reciprocal axes of the conventional cell.", "The remaining notes are on the crystal's structure and ground state.", "Few compounds of Pa have been made, so a missing competing phase is likelier than usual.", "Where empty 5f levels set the gap, that in r²SCAN can be far narrower than a hybrid functional's, and we haven't tested it against measurement.", "With spin–orbit coupling a gap in r²SCAN is usually too narrow, so it needn't be nearer the real one than the gap without."], "values": {"r²SCAN_gap_without_the_coupling_eV": 3.14, "r²SCAN_gap_with_the_coupling_eV": 3.02, "valence_top_at": "near k = (0, 0.38, 0.38)", "conduction_bottom_at": "K", "valence_spin_splitting_meV": 0, "valence_spin_splitting_coefficient_α_eV_Å": 0, "conduction_spin_splitting_meV": 0, "conduction_spin_splitting_coefficient_α_eV_Å": 0}, "structure": {"cell": {"a": 6.173, "c": 7.126}, "sites": [["K", "1a", 0, 0, 0], ["K", "2d", "1/3", "2/3", 0.3713], ["Pb", "2d", "1/3", "2/3", 0.8478], ["Pa", "1b", 0, 0, 0.5], ["O", "6i", 0.1643, 0.8357, 0.6802]], "relaxed_in": "r²SCAN", "starting_structure": "a calculated one from the Alexandria database"}, "ground_state": {"method": "r²SCAN", "program": "dft", "energy_above_hull_meV_per_atom": 0, "magnetic_order": "none"}, "notes_on_the_results": {"notes": ["Without the coupling, neither edge is a threefold level that lies clear of the other bands, so no split-off energy is given."]}, "run_times": {"this_property": ["r²SCAN+SOC single point with band energies (12 atoms, 4×4×4 k-mesh, with a search for the band edges over many further k-points): 6 s on 16 vCPUs (AMD EPYC)."]}}